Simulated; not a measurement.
{"formula": "Ba7Ga4Sb9", "space_group": "Pmmn", "property": "orbital make-up of the electronic states", "method": {"name": "r²SCAN+rVV10, with Löwdin's projections of the states", "program": "our DFT code", "known_error": "In our tests on 61 crystals, our DFT code and VASP agreed within 0.05 eV on a centre and 1 point on a share nine times in ten, but another choice of orbitals often changes a share by 10 to 60% of itself, and typically moves a centre by 0.1 eV, or by 0.3 for an early metal's d and 0.7 for a metal's p."}, "notes": ["Our DFT code projects the states on free atoms' orbitals, made orthogonal by Löwdin's method, and our own script averages over energy, so counts and shares are approximate.", "A shell's centre is the mean energy of the middle 80% of its filled states, over all its element's atoms, and its marks are the means around their 10% and 90% points. Its count includes its share of the bonds, so a formally empty shell has one too.", "Energies are from the Fermi level, and states are counted down to −17 eV. A shell may have gaps between its marks, so its centre is a mean and needn't be a level. Weight in a distant band can pull a mark far out, and the centre too.", "Densities of states are of both spins, and are converged to about 5%, except beside narrow peaks and in dips. Those at the Fermi level are averaged over about 0.1 eV, so beside a steep edge they take in its tail.", "The rest of the states lies in shells that aren't named, such as most elements' outer s, or in no orbital, as between the atoms. Most metals' empty p shells aren't projected on, so their neighbours' counts and shares take in part of that weight.", "The empty d shell of Ba is projected on for the shares, and not for the counts.", "The d shell of Ba is wide enough to take in part of the neighbours' states, so its weight at the Fermi level can be too high.", "These states are calculated without spin–orbit coupling, which would split Ba 5p and Sb 5p."], "values": {"filled_shells": {"Ba 5p": {"electrons_per_atom": 6.0, "centre_eV": -14.02, "lower_mark_eV": -14.2, "upper_mark_eV": -13.6}, "Ga 4s": {"electrons_per_atom": 1.2, "centre_eV": -7.23, "lower_mark_eV": -10.5, "upper_mark_eV": -4.4}, "Ga 4p": {"electrons_per_atom": 2.2, "centre_eV": null, "lower_mark_eV": null, "upper_mark_eV": -1.7}, "Sb 5s": {"electrons_per_atom": 1.7, "centre_eV": -8.98, "lower_mark_eV": -10.5, "upper_mark_eV": -5.2}, "Sb 5p": {"electrons_per_atom": 4.2, "centre_eV": -2.08, "lower_mark_eV": -5.0, "upper_mark_eV": -0.9}}, "states_at_the_fermi_level_per_eV_per_atom": 0.028, "mean_states_per_eV_per_atom_in_ranges_from_the_fermi_level": {"−1.5 to 0 eV": 0.52, "−0.3 to 0 eV": 0.031, "0 to 0.3 eV": 0.046, "0 to 1.5 eV": 0.35}, "shares_at_the_fermi_level_percent": {"Sb 5p": 64, "Ga 4p": 13, "Ba 5d": 7, "Sb 5s": 7, "Ga 4s": 3, "the rest": 5}, "states_at_the_fermi_level_per_eV_per_atom_of_its_element": {"Ba 5d": 0.006, "Ga 4s": 0.005, "Ga 4p": 0.019, "Sb 5s": 0.004, "Sb 5p": 0.04}}, "structure": {"origin_choice": 2, "cell": {"a": 10.848, "b": 18.107, "c": 7.133}, "sites": [["Ba", "2a", 0.25, 0.25, 0.0784], ["Ba", "4e", 0.25, 0.5355, 0.0398], ["Ba", "8g", 0.0214, 0.626, 0.5427], ["Ga", "4e", 0.25, 0.1231, 0.7417], ["Ga", "4f", 0.5697, 0.25, 0.9425], ["Sb", "2a", 0.25, 0.25, 0.5452], ["Sb", "2b", 0.25, 0.75, 0.3271], ["Sb", "2b", 0.25, 0.75, 0.79], ["Sb", "4e", 0.25, 0.008, 0.52], ["Sb", "8g", 0.0402, 0.118, 0.9542]], "relaxed_in": "r²SCAN+rVV10", "starting_structure": "a calculated one from the Materials Project"}, "ground_state": {"method": "r²SCAN+rVV10", "program": "our DFT code", "energy_above_hull_meV_per_atom": 0, "magnetic_order": "none"}, "notes_on_the_results": {"notes": ["Part of Ga 4p lies far down, among the s bands, which pull its lower mark down to −10.0 eV, and can pull its centre too, which comes out at −4.45 eV, so neither is given as a value.", "Within 1.5 eV of the Fermi level the density of states, per eV and atom and averaged over about 0.1 eV, is highest (1.07) at −1.20 eV. It stays above half of that from −2.68 to −0.63 eV, which reaches beyond those 1.5 eV. Within 1.5 eV of the Fermi level it is lowest (0.028) at the Fermi level."]}, "run_times": {"this_property": ["Our DFT code, r²SCAN+rVV10 single point with density of states, 2 runs (40 atoms, 60 k-points, 216-point k-mesh for the density of states): 9.3 to 9.8 min each on 16 vCPUs (AMD EPYC).", "Of these, the runs added for the analysis of the shells (methods run: r²SCAN+rVV10) used 2.5 vCPU-hours.", "Of these, the runs added for the analysis of the Fermi level (methods run: r²SCAN+rVV10) used 2.6 vCPU-hours.", "A calculation may also rest on runs that weren't added for it."]}}